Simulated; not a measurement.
{"formula": "Rb2NaMnO4", "space_group": "P2_1/m", "property": "phonon spectrum", "method": {"name": "harmonic phonons by finite displacements in r²SCAN+U", "program": "The DFT code for the forces and phonopy 4.13 for the interpolation, with our own scripts for the force constants and sums", "known_error": "In our tests of r²SCAN on magnetic insulators, mostly with a U, the highest optical frequency at Γ, without any longitudinal shift, was typically 1% from the measured one and at worst 35% (17 crystals), and the entropy, which lacks the spins' part, up to 22% too low (4)."}, "notes": ["The force constants are from frozen waves at 8 distinct wavevectors, on a superlattice that is at least 11 Å across.", "The LO–TO splitting is from Born charges and ε∞ found by perturbation theory with PBEsol+U, on the crystal as relaxed in PBEsol+U, with a U of 3.9 eV on Mn, so the longitudinal modes and the highest frequency are less sure than the rest.", "The optical frequencies at Γ are without the shift of the longitudinal modes.", "The sums over the modes are given whether or not the crystal survives to each temperature, and leave out anharmonicity, thermal expansion and the spins' part.", "An instability between the calculated wavevectors could be missed, as could a weak one to a uniform strain.", "The Debye temperature is that of a Debye spectrum with the same mean frequency, and can lie far from the usual one, which rests on the sound waves.", "The dispersion's lines are in the reciprocal axes of the conventional cell, and run from Γ up to the wave that doubles the primitive cell. A point with * is interpolated, which is least sure for the lowest branches, and can make a real mode imaginary. At ζ = 0 the longitudinal modes have their shift for that direction.", "Wavevectors q are in the reciprocal axes of the conventional cell.", "The remaining notes are on the crystal's structure and ground state.", "In our tests on oxides, the gap in r²SCAN with a U missed measured ones by 0.5 eV on average, and was about as often too wide as too narrow.", "r²SCAN+U can choose the wrong magnetic order, or give one to a crystal that really has none."], "caution": "The crystal's structure or ground state is in some doubt; see the notes after the results.", "values": {"has_imaginary_modes": false, "highest_frequency_cm-1": 858, "optical_frequencies_at_gamma_cm-1": [39, 56, 57, 66, 73, 80, 89, 91, 92, 99, 102, 106, 112, 122, 127, 128, 132, 153, 163, 165, 170, 216, 218, 226, 235, 239, 248, 297, 303, 322, 329, 333, 340, 345, 353, 357, 360, 752, 776, 785, 792, 799, 810, 813, 821], "highest_longitudinal_frequency_at_gamma_cm-1": 855, "frequencies_at_zone_boundary_cm-1": {"q = (1/2, 0, 0)": [20, 30, 50, 56, 56, 62, 80, 84, 84, 90, 92, 95, 98, 107, 112, 115, 118, 121, 136, 146, 154, 156, 161, 172, 219, 222, 223, 225, 238, 260, 298, 307, 325, 330, 334, 335, 354, 358, 360, 373, 753, 775, 794, 794, 803, 814, 814, 849], "q = (1/2, 0, 1/2)": [23, 40, 50, 51, 60, 62, 64, 73, 83, 89, 101, 101, 107, 110, 111, 113, 126, 127, 133, 138, 156, 158, 165, 178, 219, 221, 222, 228, 237, 248, 297, 308, 325, 326, 338, 343, 345, 352, 365, 368, 753, 775, 782, 793, 814, 815, 826, 843], "q = (0, 1/2, 0)": [26, 26, 53, 53, 66, 66, 71, 71, 79, 79, 93, 93, 103, 103, 119, 119, 127, 127, 152, 152, 162, 162, 170, 170, 216, 216, 230, 230, 247, 247, 308, 308, 330, 330, 345, 345, 346, 346, 356, 356, 776, 776, 797, 797, 811, 811, 818, 818], "q = (0, 0, 1/2)": [37, 40, 44, 48, 54, 61, 73, 75, 75, 85, 90, 91, 106, 109, 111, 114, 115, 117, 119, 145, 152, 163, 168, 180, 215, 218, 224, 238, 238, 263, 297, 303, 327, 330, 334, 334, 344, 358, 358, 376, 752, 776, 788, 789, 812, 815, 818, 858], "q = (0, 1/2, 1/2)": [40, 40, 57, 57, 70, 70, 72, 72, 79, 79, 92, 92, 107, 107, 114, 114, 126, 126, 156, 156, 160, 160, 171, 171, 217, 217, 227, 227, 244, 244, 312, 312, 325, 325, 339, 339, 354, 354, 355, 355, 774, 774, 783, 783, 812, 812, 831, 831], "q = (1/2, 1/2, 1/2)": [53, 53, 71, 71, 73, 73, 77, 77, 83, 83, 102, 102, 106, 106, 116, 116, 128, 128, 145, 145, 153, 153, 171, 171, 214, 214, 227, 227, 248, 248, 314, 314, 326, 326, 340, 340, 344, 344, 365, 365, 778, 778, 797, 797, 809, 809, 819, 819], "q = (1/2, 1/2, 0)": [54, 54, 70, 70, 73, 73, 77, 77, 86, 86, 92, 92, 99, 99, 109, 109, 127, 127, 146, 146, 158, 158, 173, 173, 215, 215, 224, 224, 248, 248, 310, 310, 333, 333, 338, 338, 355, 355, 362, 362, 775, 775, 789, 789, 810, 810, 824, 824]}, "dispersion_cm-1": {"(ζ, 0, 0)": {"ζ = 0": [0, 0, 0, 39, 56, 57, 73, 74, 80, 89, 91, 99, 100, 106, 109, 112, 122, 128, 132, 132, 153, 163, 165, 169, 216, 218, 226, 239, 240, 276, 297, 303, 322, 330, 333, 340, 345, 353, 360, 372, 752, 776, 785, 798, 810, 813, 821, 842], "ζ = 1/4*": [16, 34, 43, 46, 56, 66, 73, 75, 83, 87, 91, 99, 99, 106, 112, 116, 120, 123, 128, 140, 151, 159, 166, 170, 217, 218, 226, 232, 242, 268, 297, 305, 325, 327, 335, 338, 347, 358, 360, 373, 752, 775, 789, 798, 807, 813, 816, 846], "ζ = 1/2": [20, 30, 50, 56, 56, 62, 80, 84, 84, 90, 92, 95, 98, 107, 112, 115, 118, 121, 136, 146, 154, 156, 161, 172, 219, 222, 223, 225, 238, 260, 298, 307, 325, 330, 334, 335, 354, 358, 360, 373, 753, 775, 794, 794, 803, 814, 814, 849]}, "(0, ζ, 0)": {"ζ = 0": [0, 0, 0, 39, 56, 57, 66, 73, 80, 89, 91, 92, 102, 106, 110, 112, 127, 127, 128, 150, 153, 163, 165, 169, 216, 226, 235, 235, 239, 248, 301, 303, 329, 333, 333, 340, 345, 353, 357, 360, 776, 785, 792, 799, 810, 813, 816, 821], "ζ = 1/4*": [14, 31, 34, 55, 61, 62, 66, 71, 77, 82, 90, 97, 102, 107, 113, 118, 124, 132, 137, 150, 156, 162, 162, 175, 216, 221, 230, 234, 245, 247, 304, 306, 329, 332, 338, 341, 346, 351, 356, 359, 775, 781, 796, 802, 807, 811, 813, 824], "ζ = 1/2": [26, 26, 53, 53, 66, 66, 71, 71, 79, 79, 93, 93, 103, 103, 119, 119, 127, 127, 152, 152, 162, 162, 170, 170, 216, 216, 230, 230, 247, 247, 308, 308, 330, 330, 345, 345, 346, 346, 356, 356, 776, 776, 797, 797, 811, 811, 818, 818]}, "(0, 0, ζ)": {"ζ = 0": [0, 0, 0, 39, 56, 57, 66, 73, 80, 89, 91, 93, 99, 106, 106, 112, 122, 128, 132, 141, 153, 165, 169, 169, 216, 218, 226, 237, 239, 267, 297, 303, 322, 330, 333, 340, 353, 354, 360, 371, 752, 776, 785, 792, 810, 812, 821, 855], "ζ = 1/4*": [21, 24, 43, 47, 53, 58, 65, 73, 76, 82, 91, 96, 105, 107, 108, 112, 120, 123, 129, 139, 152, 165, 167, 176, 216, 218, 225, 237, 239, 265, 297, 303, 325, 328, 334, 338, 348, 357, 359, 374, 752, 776, 786, 791, 811, 813, 820, 857], "ζ = 1/2": [37, 40, 44, 48, 54, 61, 73, 75, 75, 85, 90, 91, 106, 109, 111, 114, 115, 117, 119, 145, 152, 163, 168, 180, 215, 218, 224, 238, 238, 263, 297, 303, 327, 330, 334, 334, 344, 358, 358, 376, 752, 776, 788, 789, 812, 815, 818, 858]}}, "density_of_states": {"bin_width_cm-1": 50, "percent_of_modes": [5, 20, 17, 9, 11, 2, 14, 6, 0, 0, 0, 0, 0, 0, 0, 8, 8, 0]}, "mean_frequency_cm-1": 283, "mean_frequency_by_element_cm-1": {"Rb": 81, "Na": 217, "Mn": 361, "O": 382}, "debye_temperature_of_the_mean_frequency_K": 544, "widest_gap_cm-1": 375, "branch_groups": [{"branches": 24, "range_cm-1": [0, 180], "kinetic_energy_percent": {"Rb": 50, "O": 35, "Mn": 11}}, {"branches": 6, "range_cm-1": [214, 281], "kinetic_energy_percent": {"Na": 78, "O": 17}}, {"branches": 2, "range_cm-1": [297, 315], "kinetic_energy_percent": {"O": 95}}, {"branches": 8, "range_cm-1": [322, 377], "kinetic_energy_percent": {"O": 80, "Mn": 17}}, {"branches": 8, "range_cm-1": [752, 858], "kinetic_energy_percent": {"O": 79, "Mn": 20}}], "zero_point_energy_meV_per_atom": 52.7, "vibrational_free_energy_meV_per_atom": {"50 K": 52, "100 K": 48, "200 K": 31, "298 K": 5, "600 K": -113, "1000 K": -325}, "vibrational_entropy_J_per_K_mol_atoms": {"50 K": 4.0, "100 K": 10.7, "200 K": 21.4, "298 K": 29.2, "600 K": 44.7, "1000 K": 56.9}, "isochoric_heat_capacity_J_per_K_mol_atoms": {"50 K": 6.8, "100 K": 12.6, "200 K": 18.0, "298 K": 20.5, "600 K": 23.4, "1000 K": 24.4}, "isochoric_specific_heat_at_298_K_J_per_g_K": 0.525, "mean_on_site_force_constant_N_per_m": {"Rb": 39, "Na": 68, "Mn": 682, "O": 205}, "rms_displacement_along_one_axis_at_298_K_Å": {"Rb": 0.144, "Na": 0.121, "Mn": 0.102, "O": 0.144}, "rms_displacement_along_one_axis_at_0_K_Å": {"Rb": 0.053, "Na": 0.063, "Mn": 0.043, "O": 0.071}, "rms_displacement_by_axis_at_298_K_Å": {"Rb": {"a": 0.16, "b": 0.147, "c": 0.124}, "Na": {"a": 0.12, "b": 0.124, "c": 0.119}, "Mn": {"a": 0.112, "b": 0.103, "c": 0.088}, "O": {"a": 0.157, "b": 0.145, "c": 0.131}}}, "structure": {"cell": {"a": 5.903, "b": 5.963, "c": 7.869, "beta": 92.45}, "sites": [["Rb", "2e", 0.1298, 0.25, 0.1749], ["Rb", "2e", 0.6953, 0.25, 0.489], ["Na", "2e", 0.6205, 0.25, 0.9702], ["Mn", "2e", 0.2015, 0.25, 0.7446], ["O", "2e", 0.2002, 0.25, 0.5307], ["O", "2e", 0.9338, 0.25, 0.8145], ["O", "4f", 0.3423, 0.0218, 0.8242]], "relaxed_in": "r²SCAN+U (U = 1.7 eV on Mn)", "starting_structure": "a measured one from the Crystallography Open Database"}, "ground_state": {"method": "r²SCAN+U", "program": "dft", "energy_above_hull_meV_per_atom": 0, "magnetic_order": "ferromagnetic", "kind_of_order_is_decided_in_this_method": false}, "notes_on_the_results": {"notes": ["The zone's boundary is listed only where a wave doubles the cell. The softest mode there has 51% of its kinetic energy on Rb and 42% on O. O moves furthest.", "The forces are those of its calculated ferromagnetic order at 0 K.", "The remaining notes are on the crystal's structure and ground state.", "The magnetic order is undecided, since the lowest states are too close to rank with confidence.", "The gap depends on the order: in r²SCAN+U and on the same k-points, another state, with opposed spins and no net moment, has a gap that is 0.18 eV wider."]}, "run_times": {"this_property": ["r²SCAN+U single point, 129 runs (spin-polarised): from 16 s (16 atoms, 96 k-points) to 65 s (32 atoms, 48 k-points) on 16 vCPUs (AMD EPYC), summing to 97 min.", "PBEsol+U single point, 4 runs (16 atoms, spin-polarised): from 8 s (24 k-points, light settings) to 14 s (36 k-points) on 4 vCPUs (AMD EPYC), summing to 43 s.", "PBEsol+U single point (16 atoms, 150 k-points, spin-polarised): 12 s on 16 vCPUs (AMD EPYC).", "PBEsol+U search for the lowest filling of the orbitals, 2 runs (16 atoms, 12 k-points, spin-polarised, light settings): 7 s each on 4 vCPUs (AMD EPYC).", "PBEsol+U relaxation (16 atoms, 36 k-points, spin-polarised, 6 steps): 15 s on 16 vCPUs (AMD EPYC).", "PBEsol+U single point with band energies, 3 runs (16 atoms, 150 k-points, spin-polarised): from 14 s (bands at 9 k-points) to 21 s (bands at 99 k-points) on 16 vCPUs (AMD EPYC), summing to 52 s.", "PBEsol+U DFPT permittivity and Born charges with their ground state (16 atoms, 60 k-points, further k-points of its own for the field's response, spin-polarised): 56 s on 16 vCPUs (AMD EPYC).", "phonopy, phonon spectrum and thermal properties from given force constants (16 atoms): 3 s on 4 vCPUs (AMD EPYC).", "phonopy, phonon density of states from given force constants (16 atoms): 2 s on 4 vCPUs (AMD EPYC).", "phonopy, phonon dispersion from given force constants (16 atoms): 2 s on 4 vCPUs (AMD EPYC).", "Together these used 26 vCPU-hours."]}}